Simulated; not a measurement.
{"series": "Ions by the loss of X from Ir(O)X2, in the gas", "what_changes": "the ligand X", "about": "These values are gathered from the members' own records, and the series may have further members that aren't given here. A pair of members is compared in the methods that have both. The methods disagree on it if two put it in opposite orders, each by more than any stated margin, and it's otherwise too close to tell if one is within that margin. Signs are counted likewise. A percentage is null where the mean size is within the margin. Agreement between methods doesn't show that they're right.", "quantities": [{"quantity": "the threshold at 0 K of dissociative attachment, with the electron on what is lost, in eV", "methods_and_checks": ["A threshold is the least energy that an electron has to bring for the parts at rest, with no barrier or resonance calculated, and a negative one means that the step gives out energy. Single points in PySCF, in a triple-zeta basis with diffuse functions (quadruple zeta for CCSD(T)), on ωB97X-D3(BJ) structures, with a shared spin–orbit shift and, unless the value is vertical, zero-point energy. A member may never have been made. Each ion has the lowest form that any start reached. Other isomers weren't searched for, and may lie lower. Thresholds of attachment aren't checked against measurements."], "members": [{"member": "e⁻ + Ir(O)H2 → Ir(O)H + H⁻ (X = H)", "ωB97M-V": 2.19, "PBE0-D3(BJ)": 2.27, "r²SCAN-D4": 2.25, "B2GP-PLYP-D3(BJ)": 2.34, "CCSD(T)": 2.19}, {"member": "e⁻ + IrOF2 → IrOF + F⁻ (X = F)", "ωB97M-V": -0.07, "PBE0-D3(BJ)": 0.13, "r²SCAN-D4": 0.29, "B2GP-PLYP-D3(BJ)": -0.27, "CCSD(T)": -0.36}, {"member": "e⁻ + IrOCl2 → IrOCl + Cl⁻ (X = Cl)", "note": "In the reference determinant of CCSD(T), IrOCl is a mixture of spins (⟨S²⟩ is 0.26, against 0.00 for a pure singlet), which makes CCSD(T) less sure.", "ωB97M-V": -0.61, "PBE0-D3(BJ)": -0.34, "r²SCAN-D4": -0.28, "B2GP-PLYP-D3(BJ)": -0.61, "CCSD(T)": -0.76}, {"member": "e⁻ + IrOBr2 → IrOBr + Br⁻ (X = Br)", "note": "In the reference determinant of CCSD(T), IrOBr is a mixture of spins (⟨S²⟩ is 0.41, against 0.00 for a pure singlet), which makes CCSD(T) less sure.", "ωB97M-V": -0.72, "PBE0-D3(BJ)": -0.46, "r²SCAN-D4": -0.43, "B2GP-PLYP-D3(BJ)": -0.64, "CCSD(T)": -0.84}, {"member": "e⁻ + IrOI2 → IrOI + I⁻ (X = I)", "note": "The methods disagree on the spin of IrOI: the triplet is lower in PBE0-D3(BJ), by up to 0.02 eV. The relaxed IrOI is taken as the singlet in every method. In ωB97M-V, IrOI is a mixture of spins (⟨S²⟩ is 0.40, against 0.00 for a pure singlet), and no energy is corrected for that.", "ωB97M-V": -0.8, "PBE0-D3(BJ)": -0.52, "r²SCAN-D4": -0.48, "B2GP-PLYP-D3(BJ)": -0.39, "CCSD(T)": -0.77}, {"member": "e⁻ + IrO(OH)2 → IrO(OH) + OH⁻ (X = OH, hydroxo)", "ωB97M-V": 1.25, "PBE0-D3(BJ)": 1.51, "r²SCAN-D4": 1.62, "B2GP-PLYP-D3(BJ)": 1.09, "CCSD(T)": 0.97}], "agreement": {"margin": 0.05, "all methods": {"on_each_member's_sign": {"agree": 5, "disagree": 1}, "on_each_pair's_order": {"agree": 12, "disagree": 2, "too_close_to_tell": 1}}, "PBE0-D3(BJ) against ωB97M-V": {"on_each_member's_sign": {"agree": 5, "disagree": 1}, "on_each_pair's_order": {"agree": 15, "disagree": 0}, "mean_difference": 0.225, "mean_absolute_difference_as_percent_of_the_mean_size": 23.9, "mean_absolute_difference_in_changes_between_members_as_percent_of_their_mean_size": 5.7}, "r²SCAN-D4 against ωB97M-V": {"on_each_member's_sign": {"agree": 5, "disagree": 1}, "on_each_pair's_order": {"agree": 14, "disagree": 0, "too_close_to_tell": 1}, "mean_difference": 0.288, "mean_absolute_difference_as_percent_of_the_mean_size": 30.7, "mean_absolute_difference_in_changes_between_members_as_percent_of_their_mean_size": 8.3}, "B2GP-PLYP-D3(BJ) against ωB97M-V": {"on_each_member's_sign": {"agree": 6, "disagree": 0}, "on_each_pair's_order": {"agree": 12, "disagree": 2, "too_close_to_tell": 1}, "mean_difference": 0.0467, "mean_absolute_difference_as_percent_of_the_mean_size": 17.7, "mean_absolute_difference_in_changes_between_members_as_percent_of_their_mean_size": 19.0}, "CCSD(T) against ωB97M-V": {"on_each_member's_sign": {"agree": 6, "disagree": 0}, "on_each_pair's_order": {"agree": 13, "disagree": 1, "too_close_to_tell": 1}, "mean_difference": -0.135, "mean_absolute_difference_as_percent_of_the_mean_size": 15.4, "mean_absolute_difference_in_changes_between_members_as_percent_of_their_mean_size": 11.5}}}, {"quantity": "the threshold at 0 K of dissociative ionisation, in eV", "methods_and_checks": ["A threshold is the least energy that an electron has to bring for the parts at rest, with no barrier or resonance calculated, and a negative one means that the step gives out energy. Single points in PySCF, in a triple-zeta basis with diffuse functions (quadruple zeta for CCSD(T)), on ωB97X-D3(BJ) structures, with a shared spin–orbit shift and, unless the value is vertical, zero-point energy. A member may never have been made. Each ion has the lowest form that any start reached. Other isomers weren't searched for, and may lie lower. The check that follows covers only the members that are marked as within it. On 16 measured thresholds of dissociative ionisation (of halomethanes, three hydrides and three carbonyls), ωB97M-V is off by a mean of 0.25 eV (2.1%), which passes the limit of 3% that was set beforehand, as do its trends."], "members": [{"member": "e⁻ + Ir(O)H2 → Ir(O)H⁺ + H + 2 e⁻ (X = H)", "ωB97M-V": 12.3, "PBE0-D3(BJ)": 12.15, "r²SCAN-D4": 12.28, "B2GP-PLYP-D3(BJ)": 12.32, "CCSD(T)": 12.28}, {"member": "e⁻ + IrOF2 → IrOF⁺ + F + 2 e⁻ (X = F)", "note": "In the reference determinant of B2GP-PLYP-D3(BJ), IrOF⁺ is a mixture of spins (⟨S²⟩ is 0.90, against 0.75 for a pure doublet), which makes B2GP-PLYP-D3(BJ) less sure.", "ωB97M-V": 13.84, "PBE0-D3(BJ)": 13.89, "r²SCAN-D4": 14.16, "B2GP-PLYP-D3(BJ)": 13.89, "CCSD(T)": 13.67}, {"member": "e⁻ + IrOCl2 → IrOCl⁺ + Cl + 2 e⁻ (X = Cl)", "note": "In the reference determinant of B2GP-PLYP-D3(BJ), IrOCl⁺ is a mixture of spins (⟨S²⟩ is 0.99, against 0.75 for a pure doublet), which makes B2GP-PLYP-D3(BJ) less sure.", "ωB97M-V": 13.05, "PBE0-D3(BJ)": 13.15, "r²SCAN-D4": 13.24, "B2GP-PLYP-D3(BJ)": 13.09, "CCSD(T)": 12.91}, {"member": "e⁻ + IrOBr2 → IrOBr⁺ + Br + 2 e⁻ (X = Br)", "note": "In the reference determinant of CCSD(T), IrOBr⁺ is a mixture of spins (⟨S²⟩ is 0.95, against 0.75 for a pure doublet), which makes CCSD(T) and B2GP-PLYP-D3(BJ) less sure.", "ωB97M-V": 12.33, "PBE0-D3(BJ)": 12.48, "r²SCAN-D4": 12.53, "B2GP-PLYP-D3(BJ)": 12.51, "CCSD(T)": 12.28}, {"member": "e⁻ + IrOI2 → IrOI⁺ + I + 2 e⁻ (X = I)", "note": "The spin–orbit shift, which is only rough for a transition metal's ions, is 0.45 eV for this value. The quartet of IrOI⁺ lies too close to its doublet to be sure of its spin. Its own record has more doubts.", "ωB97M-V": 11.48, "PBE0-D3(BJ)": 11.61, "r²SCAN-D4": 11.58, "B2GP-PLYP-D3(BJ)": 11.81, "CCSD(T)": 11.5}, {"member": "e⁻ + IrO(OH)2 → IrO(OH)⁺ + OH + 2 e⁻ (X = OH, hydroxo)", "ωB97M-V": 12.62, "PBE0-D3(BJ)": 12.71, "r²SCAN-D4": 12.9, "B2GP-PLYP-D3(BJ)": 12.51, "CCSD(T)": 12.5}], "agreement": {"margin": 0.05, "all methods": {"on_each_member's_sign": {"agree": 6, "disagree": 0}, "on_each_pair's_order": {"agree": 13, "disagree": 0, "too_close_to_tell": 2}}, "PBE0-D3(BJ) against ωB97M-V": {"on_each_member's_sign": {"agree": 6, "disagree": 0}, "on_each_pair's_order": {"agree": 14, "disagree": 0, "too_close_to_tell": 1}, "mean_difference": 0.0617, "mean_absolute_difference_as_percent_of_the_mean_size": 0.9, "mean_absolute_difference_in_changes_between_members_as_percent_of_their_mean_size": 12.2}, "r²SCAN-D4 against ωB97M-V": {"on_each_member's_sign": {"agree": 6, "disagree": 0}, "on_each_pair's_order": {"agree": 14, "disagree": 0, "too_close_to_tell": 1}, "mean_difference": 0.178, "mean_absolute_difference_as_percent_of_the_mean_size": 1.5, "mean_absolute_difference_in_changes_between_members_as_percent_of_their_mean_size": 15.7}, "B2GP-PLYP-D3(BJ) against ωB97M-V": {"on_each_member's_sign": {"agree": 6, "disagree": 0}, "on_each_pair's_order": {"agree": 13, "disagree": 0, "too_close_to_tell": 2}, "mean_difference": 0.085, "mean_absolute_difference_as_percent_of_the_mean_size": 1.0, "mean_absolute_difference_in_changes_between_members_as_percent_of_their_mean_size": 18.8}, "CCSD(T) against ωB97M-V": {"on_each_member's_sign": {"agree": 6, "disagree": 0}, "on_each_pair's_order": {"agree": 14, "disagree": 0, "too_close_to_tell": 1}, "mean_difference": -0.08, "mean_absolute_difference_as_percent_of_the_mean_size": 0.7, "mean_absolute_difference_in_changes_between_members_as_percent_of_their_mean_size": 9.6}}}, {"quantity": "the threshold at 0 K of dissociative attachment, with the electron on what remains, in eV", "methods_and_checks": ["A threshold is the least energy that an electron has to bring for the parts at rest, with no barrier or resonance calculated, and a negative one means that the step gives out energy. Single points in PySCF, in a triple-zeta basis with diffuse functions (quadruple zeta for CCSD(T)), on ωB97X-D3(BJ) structures, with a shared spin–orbit shift and, unless the value is vertical, zero-point energy. A member may never have been made. Each ion has the lowest form that any start reached. Other isomers weren't searched for, and may lie lower. Thresholds of attachment aren't checked against measurements."], "members": [{"member": "e⁻ + Ir(O)H2 → Ir(O)H⁻ + H (X = H)", "ωB97M-V": 0.88, "PBE0-D3(BJ)": 0.87, "r²SCAN-D4": 0.95, "B2GP-PLYP-D3(BJ)": 0.8, "CCSD(T)": 0.77}, {"member": "e⁻ + IrOF2 → IrOF⁻ + F (X = F)", "ωB97M-V": 0.78, "PBE0-D3(BJ)": 0.86, "r²SCAN-D4": 1.16, "B2GP-PLYP-D3(BJ)": 0.77, "CCSD(T)": 0.6}, {"member": "e⁻ + IrOCl2 → IrOCl⁻ + Cl (X = Cl)", "note": "The quartet of IrOCl⁻ lies too close to its doublet to be sure of its spin. In the reference determinant of B2GP-PLYP-D3(BJ), IrOCl⁻ is a mixture of spins (⟨S²⟩ is 1.02, against 0.75 for a pure doublet), which makes B2GP-PLYP-D3(BJ) less sure.", "ωB97M-V": 0.29, "PBE0-D3(BJ)": 0.52, "r²SCAN-D4": 0.69, "B2GP-PLYP-D3(BJ)": 0.47, "CCSD(T)": 0.17}, {"member": "e⁻ + IrOBr2 → IrOBr⁻ + Br (X = Br)", "note": "The spin–orbit shift, which is only rough for a transition metal's ions, is 0.36 eV for this value. The quartet of IrOBr⁻ lies too close to its doublet to be sure of its spin. Its own record has more doubts.", "ωB97M-V": -0.22, "PBE0-D3(BJ)": 0.12, "r²SCAN-D4": 0.29, "B2GP-PLYP-D3(BJ)": 0.17, "CCSD(T)": -0.21}, {"member": "e⁻ + IrOI2 → IrOI⁻ + I (X = I)", "note": "The methods disagree on the spin of IrOI⁻: the quartet is lower in ωB97M-V, by up to 0.02 eV. The relaxed IrOI⁻ is taken as the doublet in every method. The spin–orbit shift, which is only rough for a transition metal's ions, is 0.45 eV for this value. Its own record has more doubts.", "ωB97M-V": -0.65, "PBE0-D3(BJ)": -0.24, "r²SCAN-D4": -0.12, "B2GP-PLYP-D3(BJ)": -0.1, "CCSD(T)": -0.53}, {"member": "e⁻ + IrO(OH)2 → IrO(OH)⁻ + OH (X = OH, hydroxo)", "ωB97M-V": 0.99, "PBE0-D3(BJ)": 1.13, "r²SCAN-D4": 1.34, "B2GP-PLYP-D3(BJ)": 1.03, "CCSD(T)": 0.87}], "agreement": {"margin": 0.05, "all methods": {"on_each_member's_sign": {"agree": 5, "disagree": 1}, "on_each_pair's_order": {"agree": 14, "disagree": 1}}, "PBE0-D3(BJ) against ωB97M-V": {"on_each_member's_sign": {"agree": 5, "disagree": 1}, "on_each_pair's_order": {"agree": 14, "disagree": 0, "too_close_to_tell": 1}, "mean_difference": 0.198, "mean_absolute_difference_as_percent_of_the_mean_size": 31.8, "mean_absolute_difference_in_changes_between_members_as_percent_of_their_mean_size": 24.8}, "r²SCAN-D4 against ωB97M-V": {"on_each_member's_sign": {"agree": 5, "disagree": 1}, "on_each_pair's_order": {"agree": 14, "disagree": 1}, "mean_difference": 0.373, "mean_absolute_difference_as_percent_of_the_mean_size": 58.8, "mean_absolute_difference_in_changes_between_members_as_percent_of_their_mean_size": 23.4}, "B2GP-PLYP-D3(BJ) against ωB97M-V": {"on_each_member's_sign": {"agree": 5, "disagree": 1}, "on_each_pair's_order": {"agree": 14, "disagree": 0, "too_close_to_tell": 1}, "mean_difference": 0.178, "mean_absolute_difference_as_percent_of_the_mean_size": 32.8, "mean_absolute_difference_in_changes_between_members_as_percent_of_their_mean_size": 37.4}, "CCSD(T) against ωB97M-V": {"on_each_member's_sign": {"agree": 6, "disagree": 0}, "on_each_pair's_order": {"agree": 15, "disagree": 0}, "mean_difference": -0.0667, "mean_absolute_difference_as_percent_of_the_mean_size": 17.3, "mean_absolute_difference_in_changes_between_members_as_percent_of_their_mean_size": 15.8}}}]}